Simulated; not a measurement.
{"formula": "AsTe", "space_group": "Fm-3m", "property": "optical response and colour of a metal", "method": {"name": "r²SCAN+rVV10", "program": "dft", "known_error": "In our tests on 21 metals, its reflectance near 633 nm missed the measured one by 4 percentage points in the median, but by 19 to 28 in copper, TiN and AuAl₂, and in an earlier test by 38 in VN."}, "notes": ["The spectrum is that of independent particles, without local fields or spin–orbit coupling. The free electrons' damping isn't calculated, but taken as 0.1 eV. The transitions between bands are smeared by 0.1 eV, and their lifetimes, which would smooth peaks and dips, are left out.", "A reflectance is a flat surface's at normal incidence, and the colour is that of its mirror reflection in daylight. They and ε are means over polarisations. The film is free-standing and has that mean ε, and the sunlight is AM1.5G. The sphere is far smaller than the wavelength, and a value for a range is a mean over photon energy.", "The lowest plasmon is taken as the first energy at which ε₁ rises through zero with an ε₂ under 2, or under 5 if that zero is sharp. The strongest peak of energy loss can lie far higher.", "The remaining notes are on the crystal's structure and ground state.", "A real form can lie above another if it is made at high pressure or temperature. DFT can also misrank two forms, as r²SCAN puts rutile above anatase, and hcp Co above bcc."], "caution": "The crystal's structure or ground state is in some doubt; see the notes after the results.", "values": {"unscreened_plasma_energy_of_free_electrons_eV": 11.32, "lowest_plasmon_eV": 5.93, "interband_onset_eV": null, "reflectance_percent": {"450 nm": 93, "550 nm": 94, "633 nm": 95, "650 nm": 95}, "permittivity_at_633_nm": {"ε1": -39, "ε2": 6.6}, "interband_ε2": {"0.5 eV": 73, "0.75 eV": 73, "1 eV": 49, "1.25 eV": 16, "1.5 eV": 8.2, "2 eV": 4.9, "3 eV": 2.0, "5 eV": 0.35}, "plasmonic_quality_−ε1/ε2_at_633_nm": 5.9, "colour_CIELAB": {"L*": 98, "a*": 1, "b*": 0, "C*": 1}, "sunlight_absorbed_by_an_opaque_piece_percent": 5, "daylight_through_a_10_nm_film_percent": 19, "absorption_of_a_small_sphere_in_water_um2_per_um3": {"400 to 700 nm": 2.6, "700 to 1350 nm": 0.37}, "mean_interband_ε2_from_800_to_2500_nm": 42}, "structure": {"cell": {"a": 5.875}, "sites": [["As", "4a", 0, 0, 0], ["Te", "4b", 0.5, 0.5, 0.5]], "relaxed_in": "r²SCAN+rVV10", "starting_structure": "a calculated one from the Materials Project"}, "ground_state": {"method": "r²SCAN+rVV10", "program": "dft", "energy_above_hull_meV_per_atom": 125, "magnetic_order": "none"}, "notes_on_the_results": {"notes": ["With the transitions between bands, the lowest plasmon lies at 5.93 eV, where the mean ε₁ rises through zero and ε₂, with the free electrons' part, is 0.50.", "Up to 8 eV, the mean ε₂ of the transitions between bands has a local peak of 10 at 7.3 eV. It is already over 1 at 0.3 eV, the lowest energy that is looked at, so no onset is given. But it falls under 1 higher up. Counting only energies below 5 eV, it stays there longest from 3.62 eV, and that stretch ends at 6.49 eV. A clear window, in which it stays under 1 just above the plasmon, is looked for only where the plasmon lies under 5 eV.", "Between 0.5 and 5 eV, a small sphere of it in water absorbs with its most prominent peak at 4.90 eV, where its cross-section for each volume is 1104 μm² per μm³ and ε is −3.5 + 0.48i. The sphere's plasmon needs ε₁ near −3.5 and a small ε₂.", "The remaining notes are on the crystal's structure and ground state.", "Another structure of this formula, one built by analogy with a form of SbTe, in space group P-3m1, whose strongest bonds, judged by their lengths, form layers, lies 88 meV per atom below the crystal."]}, "run_times": {"this_property": ["r²SCAN+rVV10 single point with independent-particle optics (2 atoms, 11×11×11 k-mesh, 15 empty bands): 36 s on 4 vCPUs (Intel Xeon)."]}}